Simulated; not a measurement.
{"step": "Mo(NH)(PF3)3* → Mo(NH)(PF3)2* + PF3*", "face": "β-Mo₂N(001)", "about": "Part of a network of reactions for the thermal atomic layer deposition of Mo2N on itself. The slab was cut from the crystal at rev-vdW-DF2's lattice (a = 4.244, c = 7.987 Å), and is 10.3 Å thick, with its lowest 67% of atoms held and Mo and N outermost. In rev-vdW-DF2 it had the lowest surface energy of 12 endings with the film's own formula, of 8 low-index faces that aren't polar, each in its smallest cell. In rev-vdW-DF2's tests of this slab with Cl, CO and an adatom, a finer k-mesh than the energies' moved an energy of adsorption by up to 0.03 eV (1.3%), a wider cell (where the site was the same) by 0.01 eV (0.4%), and more held layers by 0.01 eV (0.6%), where the percentages are of those energies' mean size. In rev-vdW-DF2 3.5% of the bulk crystal's phonon modes are imaginary, down to 125i cm⁻¹, so it may distort, though this slab didn't. By that functional's static energies this ending would take up more N wherever the film is stable, so a lone fragment here binds to a face that would probably be partly covered. Vibrations are taken on a rigid slab, so by the reduced mass the stretch of a bond to one of its N, other than H's, can be a quarter or more too low. The film is taken to be this form of the crystal, though it may grow in another, or be amorphous.", "method": "Plane-wave PAW DFT in our DFT code. rev-vdW-DF2 made the structures and vibrations, from starts that learned potentials proposed, and r²SCAN+rVV10, optB88-vdW and RPBE are single points on those structures. optB88-vdW is close kin to rev-vdW-DF2, so their agreement shows little, and RPBE has no dispersion, so it binds large fragments too weakly. A star marks what is adsorbed. Each fragment is alone in its cell on a clean face, where a film that grows is crowded and rough. Energies are electronic, with no zero-point energy unless they say so. The slab is Mo108N54, with its lowest 108 atoms held, in a cell of 1.62 nm² by 30 Å, with a dipole correction. Its k-mesh is 2×2 shifted for structures and 2×2 shifted for energies, which are extrapolated from a Gaussian smearing of 0.2 eV. Each energy had a search for lower electronic states. rev-vdW-DF2's also tested for a magnet, and the other methods have spin only where it found one. Wavenumbers are with the slab held still, so by the reduced mass the stretch of a bond to one of its atoms is too low, by up to about half where that atom is much the lighter. Reactants and products are each at their lowest found, and apart, from runs that aren't among those timed here. Atoms count as bonded within 1.22 times the sum of their covalent radii plus 0.1 Å, and hollows of different stacking aren't told apart.", "search": "The learned potential PET-MAD began 18 scans and 40 guesses with the bonds half made, and refined the lowest, which it also tried at 24 other places. Another learned potential climbed from 32 copies of the lowest tops. DFT tried 2 of the lowest paths, and a lower one may exist. Moves between sites and conformers are taken to be faster than the step. One calculator jumped between all these structures, which is the likely cause of any warning on its trajectory's energy.", "known_errors": ["Against 15 barriers of small molecules on Ru, Rh, Ir and NiAl, derived from measurements (three are those of functionals that match molecular beams, one of them RPBE), the mean absolute error was 0.41 eV (46% of the mean size) in rev-vdW-DF2, 0.50 (55%) in r²SCAN+rVV10, 0.35 (39%) in optB88-vdW and 0.16 (18%) in RPBE. On average rev-vdW-DF2 put the 7 from the gas 0.56 eV (77%) too low, the 5 splittings on the surface 0.29 eV (31%) too low and the 3 recombinations 0.28 eV (22%) too high. In rev-vdW-DF2, 29 differences between them of over 0.2 eV (0.87 on average) were 58% off, and 86% had the right sign. So rev-vdW-DF2 missed our pass mark (0.2 eV and 25%, with differences under 50% off and 85% right in sign). RPBE met it. Trends between faces are barely tested. No measured case had a halogen, a precursor or a large ligand, or was on Mo or a silicide.", "In all 26 whole reactions that were checked against tabulated enthalpies (of metal halides, carbonyls and RuO₄), all four methods put the way from the gaseous precursor to the film too far uphill, by a mean 1.6 to 1.9 eV a molecule (47% to 57% of the mean size). Their spread doesn't show this error, and how it's shared among the steps is unknown.", "A random 162 steps were searched again on PET-MAD alone, about three times as hard and from another seed. In rev-vdW-DF2 its top was over 0.1 eV lower (about 14% of a typical barrier) in 24, and that much higher in 11. Only 10 of the lower ones were converged saddles that lead to the products, and those were at most 0.5 eV lower.", "As a test of the program alone, VASP made r²SCAN+rVV10 single points on the same structures for 1099 steps of smaller fragments without spin. Its barriers differed from our DFT code's by a mean 0.004 eV (0.6% of their mean size), and by at most 0.03."], "outcome": "On the lowest proposed path DFT couldn't converge this step's saddle, so the barrier is only an estimate, which may be too high or too low. The top is no stationary point: DFT relaxed it with its reacting coordinates held where PET-MAD's path was highest, and with springs on any other bond within the adsorbate that was about to part. ", "reaction_energy_eV": {"rev-vdW-DF2": -0.05, "r²SCAN+rVV10": -0.09, "optB88-vdW": -0.02, "RPBE": 0.1, "range": "0.19 eV, of values near zero (0.07 eV without RPBE)", "signs": "differ, but only by RPBE's"}, "in_rev-vdW-DF2": {"apart": {"Mo(NH)(PF3)3*": "Mo to 4 Mo and 1 N; F to 1 Mo (×2); N to 2 Mo", "Mo(NH)(PF3)2*": "Mo to 4 Mo and 1 N; P to 1 Mo; F to 1 Mo (×2); N to 2 Mo", "PF3*": "F to 1 Mo; P to 2 Mo"}, "at_the_top": {"bonds_to_the_slab_Å": {"Mo1–N(s)": [2.33], "Mo1–Mo(s)": [2.36, 3.1, 3.21], "F4–Mo(s)": [2.41], "F5–Mo(s)": [2.29], "F6–Mo(s)": [2.06], "P7–Mo(s)": [2.45, 2.45, 2.46, 2.56], "F8–Mo(s)": [2.08], "F13–Mo(s)": [2.39], "N14–Mo(s)": [1.97]}, "own_bonds_Å": {"Mo1–P3": 2.33, "F2–P3": 1.59, "P3–F4": 1.68, "P3–F5": 1.72, "F6–P7": 2.12, "P7–F8": 2.11, "P7–F9": 1.61, "Mo1–P11": 2.28, "F10–P11": 1.58, "P11–F12": 1.6, "P11–F13": 1.69, "Mo1–N14": 2.06}, "bader_charge_e": -2.4, "bader_charges_e": {"Mo1": 0.78, "F2": -0.78, "P3": 1.78, "F4": -0.79, "F5": -0.79, "F6": -0.66, "P7": 0.7, "F8": -0.66, "F9": -0.79, "F10": -0.79, "P11": 2.02, "F12": -0.79, "F13": -0.8, "N14": -1.18}, "work_function_eV": {"clean": 4.16, "with_it": 4.93}, "d_band_centre_of_the_bonded_atoms_when_clean_eV": -0.3, "largest_move_of_a_slab_atom_Å": 0.26, "wavenumbers_cm-1": "169i 138i 35 57 73 79 93 110 131 141 146 157 164 176 181 194 195 217 222 228 253 271 274 294 297 342 346 357 375 439 461 472 484 493 495 505 533 559 578 733 767 786 823 848 3380", "structure_Å": "Mo1 0.00 0.00 1.82; F2 1.35 -2.36 3.89; P3 1.14 -1.95 2.36; F4 2.78 -2.13 2.03; F5 0.94 -3.60 1.94; F6 -3.07 -4.09 1.89; P7 -3.05 -2.11 1.14; F8 -5.03 -2.20 1.85; F9 -2.69 -1.77 2.68; F10 3.00 0.29 3.53; P11 1.74 1.02 2.89; F12 1.55 2.14 4.01; F13 2.74 2.06 2.00; N14 -1.00 1.80 1.71; H15 -1.06 2.57 2.39; Mo(s) -1.01 2.08 -0.25; Mo(s) -1.06 -2.14 -0.32; N(s) -1.07 -0.04 -0.25; Mo(s) 1.29 -0.07 -0.16; Mo(s) 3.26 -2.17 -0.33; Mo(s) 1.15 -4.25 -0.26; Mo(s) -3.12 -4.18 -0.16; Mo(s) -5.21 -2.17 -0.21; Mo(s) -3.26 -0.09 -0.23; Mo(s) 3.22 2.11 -0.34"}}, "notes": ["Whatever has over nine atoms other than H is in a wider cell than the rest. Each energy is taken against its own cell's clean slab.", "In r²SCAN+rVV10 the top lies below the reactants or the products, so the barrier is only the rise to the higher of those."], "run_times": ["a search for a fragment's poses with the learned potential PET-MAD (177 atoms): 2,995 s on 16 vCPUs (AMD EPYC).", "a search for a step's saddles with the learned potential PET-MAD (177 atoms): 4,931 s on 16 vCPUs (Intel Xeon).", "rev-vdW-DF2 search for a saddle and its ends in our DFT code, with the learned potential PET-MAD choosing the steps, 2 runs (177 atoms): 3,085 to 21,823 s each on 16 vCPUs (Intel Xeon).", "rev-vdW-DF2 relaxation of a slab in our DFT code (162 atoms): 446 s on 16 vCPUs (Intel Xeon).", "rev-vdW-DF2 single point on a slab in our DFT code, with a search for lower electronic states, 3 runs (162 to 177 atoms): 199 to 755 s each on 16 vCPUs (AMD EPYC, Intel Xeon).", "r²SCAN+rVV10 single point on a slab in our DFT code, with a search for lower electronic states, 2 runs (162 to 177 atoms): 413 to 519 s each on 16 vCPUs (AMD EPYC, Intel Xeon).", "optB88-vdW single point on a slab in our DFT code, with a search for lower electronic states, 2 runs (162 to 177 atoms): 121 to 145 s each on 16 vCPUs (AMD EPYC).", "RPBE single point on a slab in our DFT code, with a search for lower electronic states, 2 runs (162 to 177 atoms): 101 to 135 s each on 16 vCPUs (Intel Xeon).", "searches for saddles and their ends with a learned potential, and not DFT (177 atoms): 78 s on one shared H100.", "rev-vdW-DF2 force constants of an adsorbate by finite differences in our DFT code, 3 runs (177 atoms): 1,730 to 3,903 s each on 16 vCPUs (AMD EPYC, Intel Xeon)."]}